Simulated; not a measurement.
{"formula": "Li2MgSi", "space_group": "P-43m", "property": "piezoelectric response", "method": {"name": "r²SCAN, from the Berry phases and stresses of strained cells, the Born charges and the vibrations at Γ, at 0 K", "program": "dft", "known_error": "In our tests of r²SCAN on three crystals like wurtzite, d₃₃ was 2 to 20% from the measured one, and a soft crystal's coefficients, or those whose electrons' and atoms' parts largely cancel, can be much further off."}, "notes": ["The coefficients are the independent ones of one domain, in Voigt's notation, with x along a and y in the plane of a and b. e is for a held strain, and d for a free crystal. Both change sign in the inverted crystal.", "The remaining notes are on the crystal's structure and ground state.", "A real form can lie above another if it is made at high pressure or temperature. DFT can also misrank two forms, as r²SCAN puts rutile above anatase, and hcp Co above bcc."], "caution": "The crystal's structure or ground state is in some doubt; see the notes after the results.", "values": {"largest_longitudinal_e_C_per_m2": 0.19, "largest_longitudinal_d_pC_per_N": 1.5, "largest_shear_d_pC_per_N": 2.6, "size_of_hydrostatic_d_pC_per_N": 0.0, "largest_longitudinal_g_mV_m_per_N": 6.4, "largest_thickness_coupling_k2_percent": 0.1, "largest_shear_thickness_coupling_k2_percent": 0.2, "largest_clamped_film_e31f_C_per_m2": 0.16, "largest_harvesting_figure_GPa": 0.11, "e_C_per_m2": {"e14": -0.16}, "d_pC_per_N": {"d14": -2.6}, "elastic_constants_GPa": {"C11": 79.7, "C12": 30.7, "C44": 61.6}}, "structure": {"cell": {"a": 6.348}, "sites": [["Li", "1a", 0, 0, 0], ["Li", "3d", 0.5, 0, 0], ["Li", "4e", 0.227, 0.227, 0.227], ["Mg", "1b", 0.5, 0.5, 0.5], ["Mg", "3c", 0, 0.5, 0.5], ["Si", "4e", 0.7526, 0.7526, 0.7526]], "relaxed_in": "r²SCAN", "starting_structure": "a calculated one from the Materials Project"}, "ground_state": {"method": "r²SCAN", "program": "dft", "energy_above_hull_meV_per_atom": 7, "magnetic_order": "none"}, "notes_on_the_results": {"notes": ["The longitudinal e is largest in size along [111], at −0.19 C/m². Of that, +0.17 comes from the electrons with the atoms held, and −0.36 from the atoms' shifts, to which the vibration at 225 cm⁻¹ (49% Li and 42% Si, by kinetic energy) gives −0.40.", "A plate's most nearly longitudinal thickness vibration has a coupling k² of up to 0.1%, with the plate's normal along [111]. Along it, the static permittivity with the cell held is 26.8, and the stiffness against stretching is 129 GPa. A shear thickness vibration's k² is up to 0.2%, with the normal along [110]. Its motion is along (x, y, z) = (0.00, 0.00, 1.00), with an e of 0.16 C/m² in size and a stiffness at zero field of 61.6 GPa. The static permittivity along that normal is 26.8.", "In a film that its substrate holds in the plane, the transverse coefficient e₃₁,f, which is the charge on its faces for a stretch in the plane, is up to 0.16 C/m² in size, with the film's normal along [001]. With that normal, e₃₁,f is −0.16 C/m² for a stretch along (x, y, z) = (0.71, 0.71, 0.00), against +0.16 for one across that. Of the −0.16, +0.15 comes from the electrons with the atoms held, and −0.31 from the atoms' shifts, to which the vibration at 225 cm⁻¹ (49% Li and 42% Si, by kinetic energy) gives −0.35. The harvesting figure e₃₁,f²/ε is up to 0.11 GPa, with the normal along [001], where the film's relative permittivity is 26.8.", "In size, the largest longitudinal d is 1.5 pC/N, along [111]. The largest voltage coefficient g of a plate with electrodes on its faces, which is d over the free crystal's permittivity, both along its normal, is 6.4 mV m/N, along [111]. The largest shear coefficient of any cut is 2.6 pC/N in size, with the field along [001], and the shear in the plane normal to the field. The crystal isn't polar, so an equal pressure on all sides gives no polarisation.", "The remaining notes are on the crystal's structure and ground state.", "The crystal lies 7 meV per atom above another structure of this formula, one from our own calculations in space group P6_3mc.", "In r²SCAN, a gap as narrow as this crystal's is often half the real one, or less."]}, "run_times": {"this_property": ["r²SCAN DFPT Γ-point phonons, permittivity and Born charges with their ground state (16 atoms, 256 k-points, 18×18×18 k-mesh for the density and further k-points of its own for the field's response): 80 s on 16 vCPUs (AMD EPYC).", "r²SCAN single point with Berry-phase polarisation (16 atoms, 7×7×7 k-mesh): 11 s on 4 vCPUs (AMD EPYC).", "r²SCAN single point with Berry-phase polarisation, 2 runs (16 atoms, 7×7×7 k-mesh): 9 to 10 s each on 16 vCPUs (AMD EPYC).", "Together these used 27 vCPU-minutes."]}}